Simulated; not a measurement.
{"formula": "YSbO4", "space_group": "I4_1/a", "property": "effective masses", "method": {"name": "r²SCAN without spin–orbit coupling or phonons, as the bare bands' conductivity masses, averaged over each edge's carriers at 300 K", "program": "The DFT code and BoltzTraP2 26.3.1", "known_error": "We have no test on bands as narrow as its holes', whose masses depend strongly on the functional, and whose real carriers often hop as small polarons, while in our tests the electrons' masses of 12 semiconductors were 8% off HSE06's."}, "notes": ["A carrier's mass is the harmonic mean over directions.", "The distance to the next band is the least at one k-point, among the states within 0.1 eV of the edge.", "Coordinates of k are in the reciprocal axes of the conventional cell.", "The remaining notes are on the crystal's structure and ground state.", "The gap in r²SCAN is typically 20 to 30% too narrow, by our tests."], "caution": "The crystal's structure or ground state is in some doubt; see the notes after the results.", "values": {"electron_mass_mₑ": 0.45, "electron_masses_by_direction_mₑ": {"in the ab plane": 0.43, "along c": 0.49}, "electron_density_of_states_mass_mₑ": 0.44, "effective_density_of_conduction_states_at_300_K_per_cm3": 7.3e+18, "conduction_bottom_at": "Γ", "distance_to_the_next_conduction_band_eV": 2.16, "hole_mass_mₑ": 5.4, "hole_masses_by_direction_mₑ": {"in the ab plane": 5.5, "along c": 5.0}, "hole_density_of_states_mass_mₑ": 17, "effective_density_of_valence_states_at_300_K_per_cm3": 1.8e+21, "valence_top_at": "zone-boundary point k = (0, 0, 1)", "distance_to_the_next_valence_band_eV": 0.0}, "structure": {"origin_choice": 2, "cell": {"a": 5.212, "c": 11.11}, "sites": [["Y", "4a", 0, 0.25, 0.125], ["Sb", "4b", 0, 0.25, 0.625], ["O", "16f", 0.1805, 0.0034, 0.2864]], "relaxed_in": "r²SCAN", "starting_structure": "a calculated one from the Alexandria database"}, "ground_state": {"method": "r²SCAN", "program": "dft", "energy_above_hull_meV_per_atom": 55, "magnetic_order": "none"}, "notes_on_the_results": {"notes": ["Two bands meet at the valence top, to within 5 meV.", "The remaining notes are on the crystal's structure and ground state.", "The crystal lies 55 meV per atom above another structure of this formula, one from the Materials Project in space group P-1."]}, "run_times": {"this_property": ["r²SCAN single point with band energies, 2 runs (12 atoms, 75 k-points): 7 s (bands at 16 k-points) and 15 s (bands at 67 k-points) on 4 vCPUs (Intel Xeon).", "r²SCAN single point with band energies, 4 runs (12 atoms, 75 k-points): from 11 s to 17 s (both of those: bands at 320 k-points) on 16 vCPUs (Intel Xeon), summing to 59 s.", "BoltzTraP2, band interpolation and Boltzmann transport (12 atoms, 5 bands, 599 irreducible k-points): 33 s on 4 vCPUs (AMD EPYC).", "Together these used 19 vCPU-minutes."]}}